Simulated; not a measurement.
{"formula": "CsRbIrF6", "space_group": "P312", "property": "magnetic ground state among collinear orders", "method": {"name": "r²SCAN", "program": "The DFT code, and the DFT code for spin–orbit coupling, in r²SCAN's locally collinear form", "known_error": "On insulators without a U in our tests, it told rightly whether a magnet has a net moment or is an antiferromagnet in 124 of 135, missed measured ordered moments by 0.4 μB on average, and gave an order to 9 of 22 that really have none. Its competing phases and elements may have used any of our builds. Put on one zero, their energies agreed within 0.13 meV per atom in nine of ten, but about one magnetic run in fifty ended in another state."}, "notes": ["The moments are spins alone, and a site's is that within a sphere whose radius is about 0.4 of its atom's shortest bond. That holds only a third to three quarters of a 4d or 5d ion's spin.", "The values with spin–orbit coupling rest on a further run, with no atom moved and the spins started along c. All the others leave it out.", "The magnetic orders were compared without spin–orbit coupling, which is strong on Ir, and can change which is lowest."], "caution": "Some of these results are doubtful; see the notes after them.", "structure": {"cell": {"a": 6.514, "c": 5.667}, "sites": [["Cs", "1a", 0, 0, 0], ["Rb", "1d", "1/3", "2/3", 0.5], ["Ir", "1f", "2/3", "1/3", 0.5], ["F", "6l", 0.4206, 0.089, 0.6974]], "relaxed_in": "r²SCAN", "starting_structure": "a calculated one from the Alexandria database"}, "values": {"magnetic_order": "ferromagnetic", "kind_of_order_is_decided_in_this_method": false, "net_moment_μB_per_formula_unit": 1.0, "magnetisation_T": 0.056, "site_moments_μB": {"Ir": 0.52, "F": 0.04}, "with_spin_orbit": {"sizes_of_spin_moments_μB": {"Ir": 0.07}, "net_spin_moment_μB_per_formula_unit": 0.15}, "without_it_on_the_same_k_points": {"sizes_of_spin_moments_μB": {"Ir": 0.53}, "net_spin_moment_μB_per_formula_unit": 1.0}, "list_of_orders": [{"order": "spins opposed in all of the Ir–Ir pairs at 5.67 Å and 2/3 at 6.51 Å", "energy_meV_per_magnetic_atom": -0.3}, {"order": "spins opposed in all of the Ir–Ir pairs at 5.67 Å and none at 6.51 Å", "energy_meV_per_magnetic_atom": -0.2}, {"order": "spins opposed in none of the Ir–Ir pairs at 5.67 Å and 2/3 at 6.51 Å", "energy_meV_per_magnetic_atom": 0.0}, {"order": "parallel spins", "energy_meV_per_magnetic_atom": 0}]}, "ground_state": {"method": "r²SCAN", "program": "The DFT code, and the DFT code for spin–orbit coupling, in r²SCAN's locally collinear form", "energy_above_hull_meV_per_atom": 70}, "notes_on_the_results": {"notes": ["By their coarse meshes of k-points, the list's energies can be several meV off.", "The lowest orders that were compared lie within 1 meV per magnetic atom of each other, so in this method the crystal would order only below about 10 K, if at all, unless other pairs of spins couple more strongly.", "The magnetic order is undecided, since the lowest states are too close to rank with confidence. One of them has opposed spins and no net moment, and the values are for another.", "No state is clearly lower than this one, of those found from five collinear starts. The list's distances and energies, per Ir, are from rougher runs with fewer k-points, on the structure relaxed from parallel spins. With the full k-points, and relaxed only where that promised a gain, the best other state lies 0.3 meV per Ir lower. That is so slight that parallel spins are shown by convention. The gap depends on the order: in r²SCAN and on the same k-points, another state, with opposed spins and no net moment, has a gap that is 0.07 eV wider. The list leaves out the state without moments, which lies at +352.", "Without a U, the gap in r²SCAN of a compound with moments on an open d shell can be several times too narrow.", "The two runs' gaps are 0.84 eV with the coupling and 0.60 eV without it, and the gap that is given adds that change to the ground state's own.", "With spin–orbit coupling, Ir's spin density can point many ways within each atom, and r²SCAN has no unique form for that. The run with it takes the locally collinear form, which follows the spin's direction at each point. The gap and Ir's spin can depend strongly on that choice, and on the code. The projected form, which is the DFT code's default and takes only the spin along one axis, tends to give narrower gaps, and the multicollinear form wider ones. None is known to be the most accurate.", "The integral of the spin density's size, whatever its direction, is 1.08 μB per formula unit with the coupling and 1.08 without it."]}}